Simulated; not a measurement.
{"formula": "Y6Cu11O24", "space_group": "P-1", "property": "effective masses", "method": {"name": "r²SCAN without spin–orbit coupling or phonons, as the bare bands' conductivity masses, averaged over each edge's carriers at 300 K", "program": "The DFT code and BoltzTraP2 26.3.1", "known_error": "Our tests don't cover masses that fail their checks, or that are from a gap under 0.1 eV."}, "notes": ["Carrier masses, by BoltzTraP2 on the DFT code's bands in r²SCAN without spin–orbit coupling, whose gap is 0.08 eV. They are averaged over the carriers in all of a band edge's valleys at 300 K, with one relaxation time. The figures in these notes are only a guide, and aren't given as values.", "The calculated cell is nearly 3 copies of a smaller one. That folds the bands, so the next band can be the same one, brought from another wavevector.", "The remaining notes are on the crystal's structure and ground state.", "r²SCAN can choose the wrong magnetic order, or give one to a crystal that really has none."], "caution": "Some of these results are doubtful; see the notes after them.", "structure": {"cell": {"a": 6.263, "b": 8.087, "c": 9.902, "alpha": 113.96, "beta": 97.44, "gamma": 91.1}, "sites": [["Y", "2i", 0.0737, 0.7114, 0.1769], ["Y", "2i", 0.247, 0.6301, 0.5007], ["Y", "2i", 0.4247, 0.0381, 0.829], ["Cu", "1a", 0, 0, 0], ["Cu", "1e", 0.5, 0.5, 0], ["Cu", "1f", 0.5, 0, 0.5], ["Cu", "2i", 0.1585, 0.1629, 0.3397], ["Cu", "2i", 0.1614, 0.6704, 0.8383], ["Cu", "2i", 0.3299, 0.3359, 0.6657], ["Cu", "2i", 0.337, 0.3364, 0.1652], ["O", "2i", 0.0122, 0.3566, 0.3399], ["O", "2i", 0.0339, 0.003, 0.8174], ["O", "2i", 0.0409, 0.2931, 0.6188], ["O", "2i", 0.0642, 0.3844, 0.082], ["O", "2i", 0.2921, 0.0811, 0.0565], ["O", "2i", 0.3004, 0.9305, 0.5869], ["O", "2i", 0.3039, 0.32, 0.8421], ["O", "2i", 0.3113, 0.9662, 0.328], ["O", "2i", 0.3329, 0.7005, 0.0141], ["O", "2i", 0.3601, 0.3382, 0.4847], ["O", "2i", 0.3755, 0.5925, 0.2785], ["O", "2i", 0.3904, 0.7169, 0.7565]], "relaxed_in": "r²SCAN", "starting_structure": "a calculated one from the Materials Project"}, "values": {"electron_mass_mₑ": null, "hole_mass_mₑ": null}, "ground_state": {"method": "r²SCAN", "program": "dft", "energy_above_hull_meV_per_atom": 28, "magnetic_order": "ferromagnetic", "kind_of_order_is_decided_in_this_method": false}, "notes_on_the_results": {"notes": ["Electrons: 4.08 mₑ at 18° from [110], 4.27 at 6° from [1−10] and 11.9 at 5° from the normal to the ab plane, with a harmonic mean of 5.32. Their density-of-states mass, that of one band with both spins which would hold as many carriers as all their valleys do, is 4.41 mₑ. At the edge's own wavevector, the next band of its spin lies 0.15 eV higher. Among the states within 0.1 eV of the edge, that vertical distance falls to about 0.06 eV. The other spin's edge lies about 0.08 eV higher.", "Holes: 1.59 mₑ at 2° from a, 8.17 at 8° from b and 38.8 at 8° from the normal to the ab plane, with a harmonic mean of 3.85. Their density-of-states mass, that of one band with both spins which would hold as many carriers as all their valleys do, is 3.90 mₑ. At the edge's own wavevector, the next band of its spin lies 0.21 eV lower. Among the states within 0.1 eV of the edge, that vertical distance falls to about 0.04 eV. The other spin's edge lies about 0.65 eV lower.", "With a gap under 0.1 eV the masses are unsure, since a slight error in the levels could close it, or change a light mass greatly.", "The remaining notes are on the crystal's structure and ground state.", "The magnetic order is undecided, since the lowest states are too close to rank with confidence.", "The gap depends on the order: in r²SCAN and on the same k-points, another state, with opposed spins and no net moment, has a gap of 0.24 eV.", "Without a U, the gap in r²SCAN of a compound with moments on an open d shell can be several times too narrow."]}, "run_times": {"this_property": ["r²SCAN single point with band energies, 10 runs (41 atoms, 210 k-points, spin-polarised): from 2.2 min (bands at 1 k-point) to 3.5 min (bands at 160 k-points) on 16 vCPUs (AMD EPYC), summing to 31 min.", "BoltzTraP2, band interpolation and Boltzmann transport (41 atoms, 11 bands, 596 irreducible k-points): 9 s on 4 vCPUs (AMD EPYC).", "Together these used 8.2 vCPU-hours."]}}